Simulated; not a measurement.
{"formula": "SrHf(PO4)2", "space_group": "C2/c", "property": "refractive index and optical absorption", "method": {"name": "r²SCAN by independent particles, moved to HSE06's gap, without excitons, local fields, phonons or spin–orbit coupling", "program": "dft", "known_error": "In our tests on 54 crystals with direct gaps over 1.2 eV, it missed the refractive index measured below the gap by 3% on average, while Abbe numbers were about a quarter too high, and absorption near the edge was often only half the measured."}, "notes": ["The onsets share the error of HSE06's gap. In our tests on 19 crystals other than halides to which it gave over 6 eV, HSE06 missed the measured gap, mostly an edge of absorption, by 0.65 eV on average, and was usually too narrow.", "Coordinates of k are in the reciprocal axes of the conventional cell.", "The remaining notes are on the crystal's structure and ground state.", "The gap in r²SCAN is typically 20 to 30% too narrow, by our tests."], "caution": "The crystal's structure or ground state is in some doubt; see the notes after the results.", "structure": {"cell": {"a": 16.957, "b": 5.293, "c": 8.345, "beta": 117.28}, "sites": [["Sr", "4e", 0, 0.6737, 0.25], ["Hf", "4c", 0.25, 0.25, 0], ["P", "8f", 0.1373, 0.2358, 0.2508], ["O", "8f", 0.0463, 0.2835, 0.0981], ["O", "8f", 0.1403, 0.0198, 0.8451], ["O", "8f", 0.1602, 0.4532, 0.3913], ["O", "8f", 0.2116, 0.2273, 0.1951]], "relaxed_in": "r²SCAN", "starting_structure": "a guess, made by putting other elements into another crystal's structure, and relaxing or resizing it with learned potentials"}, "values": {"refractive_index_at_long_wavelengths": 1.66, "electronic_permittivity": 2.76, "refractive_index_at_589_nm": 1.68, "refractive_index_at_589_nm_by_polarisation": {"along b": 1.66, "nearly perpendicular to the ab plane": 1.67, "at 9° from a": 1.7}, "birefringence_at_long_wavelengths": 0.035, "birefringence_at_589_nm": 0.038, "abbe_number": 64, "onset_of_direct_absorption_at_1_per_μm_eV": 7.02, "onset_above_band_gap_eV": 0.07, "onset_of_direct_absorption_at_10_per_μm_eV": 7.37, "direct_absorption_at_589_nm_per_μm": 0, "efficiency_of_an_ideal_solar_cell_0.5_μm_thick_by_direct_absorption_percent": 0.0}, "ground_state": {"method": "r²SCAN", "program": "dft", "energy_above_hull_meV_per_atom": 4, "magnetic_order": "none"}, "notes_on_the_results": {"notes": ["Every transition is moved up by 1.25 eV, which makes the least direct gap 6.95 eV, as in HSE06. That is also its band gap.", "The transition across r²SCAN's least direct gap, at the zone-boundary point k = (1, 0, 0), is forbidden or nearly so: its Kane energy 2|p|²/m is under 0.01 eV. The first transition at that point whose mean Kane energy is 1 eV or more lies 0.70 eV higher.", "Some polarisation reaches 1 per μm at 7.00 eV, and at 7.17 eV all of them do, a spread of 0.17 eV. The first polarisation lies along b and the last at 25° from c, 90° apart.", "Up to 14 eV, the mean ε₂, smoothed by 0.1 eV, has peaks of 2.8 at 7.9 eV, 2.4 at 10.0 eV and 3.4 at 12.0 eV.", "The remaining notes are on the crystal's structure and ground state.", "Learned potentials relaxed some other structures of this formula and put them higher, and DFT didn't calculate them, so one may still be lower."]}, "run_times": {"this_property": ["HSE06 single point with band energies (24 atoms, 16 k-points, bands at 3 k-points): 19 s on 16 vCPUs (AMD EPYC).", "r²SCAN single point with independent-particle optics (24 atoms, 48 k-points, 191 bands, k·p interpolation between the k-points): 2.1 min on 4 vCPUs (AMD EPYC).", "r²SCAN single point with independent-particle optics (24 atoms, 48 k-points, 1 k-point for the optics, 70 empty bands): 29 s on 4 vCPUs (AMD EPYC).", "Together these used 16 vCPU-minutes."]}}